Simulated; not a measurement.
{"formula": "NbO2", "space_group": "I4_1/a", "property": "phonon spectrum", "method": {"name": "harmonic phonons by finite displacements in r²SCAN", "program": "The DFT code for the forces and phonopy 4.13 for the interpolation, with our own scripts for the force constants and sums", "known_error": "In our tests of r²SCAN on insulators without moments, the highest optical frequency at Γ, without any longitudinal shift, was typically 1.3% from the measured one (91 crystals) and the entropy at 298 K 1.2% (62), with nine in ten within about 6 and 4%, but one soft polar mode was 30% too low."}, "notes": ["The force constants are from frozen waves at 4 distinct wavevectors, on a superlattice that is at least 11 Å across.", "The LO–TO splitting is from Born charges and ε∞ found by perturbation theory with r²SCAN.", "The sums over the modes are given whether or not the crystal survives to each temperature, and leave out anharmonicity and thermal expansion.", "An instability between the calculated wavevectors could be missed, as could a weak one to a uniform strain.", "The Debye temperature is that of a Debye spectrum with the same mean frequency, and can lie far from the usual one, which rests on the sound waves.", "The dispersion's lines are in the reciprocal axes of the conventional cell, and run from Γ up to the wave that doubles the primitive cell. A point with * is interpolated, which is least sure for the lowest branches, and can make a real mode imaginary. At ζ = 0 the longitudinal modes have their shift for that direction.", "Wavevectors q are in the reciprocal axes of the conventional cell. After ≡ comes the shortest equivalent one.", "The remaining notes are on the crystal's structure and ground state.", "A crystal with this formula and space group has been made, but this one began from another, predicted structure, and needn't have the same arrangement of atoms."], "values": {"has_imaginary_modes": false, "highest_frequency_cm-1": 768, "optical_frequencies_at_gamma_cm-1": [72, 81, 108, 108, 128, 131, 159, 166, 170, 170, 195, 199, 199, 201, 219, 226, 226, 239, 246, 246, 250, 267, 267, 271, 271, 272, 297, 297, 299, 304, 310, 310, 332, 343, 343, 346, 360, 385, 385, 390, 420, 420, 420, 422, 434, 443, 447, 447, 459, 464, 464, 464, 467, 556, 563, 566, 566, 577, 584, 584, 593, 642, 703, 703, 706, 708, 742, 742, 768], "frequencies_at_zone_boundary_cm-1": {"q = (1/2, 1/2, 0)": [61, 61, 83, 83, 121, 121, 147, 147, 166, 166, 177, 177, 193, 193, 203, 203, 210, 210, 222, 222, 225, 225, 251, 251, 260, 260, 271, 271, 283, 283, 298, 298, 313, 313, 324, 324, 348, 348, 359, 359, 377, 377, 400, 400, 409, 409, 426, 426, 439, 439, 454, 454, 459, 459, 470, 470, 561, 561, 570, 570, 580, 580, 619, 619, 696, 696, 704, 704, 741, 741, 758, 758], "q = (1/2, 0, 1/2)": [105, 111, 114, 123, 125, 128, 145, 152, 164, 172, 182, 183, 189, 193, 203, 204, 214, 221, 228, 230, 234, 245, 249, 254, 260, 266, 269, 274, 277, 277, 290, 294, 295, 298, 315, 319, 328, 328, 362, 364, 368, 370, 377, 382, 399, 408, 412, 417, 441, 447, 451, 452, 460, 464, 469, 480, 556, 561, 577, 580, 586, 592, 601, 609, 678, 679, 713, 714, 719, 723, 740, 747], "q = (0, 0, 1) ≡ (1, 0, 0)": [107, 107, 107, 107, 140, 140, 140, 140, 167, 167, 185, 185, 201, 201, 212, 212, 214, 214, 219, 219, 228, 228, 231, 231, 255, 255, 257, 257, 287, 287, 292, 292, 315, 315, 319, 319, 355, 355, 362, 362, 373, 373, 385, 385, 404, 404, 421, 421, 422, 422, 441, 441, 468, 468, 469, 469, 564, 564, 568, 568, 599, 599, 615, 615, 696, 696, 698, 698, 751, 751, 755, 755]}, "dispersion_cm-1": {"(ζ, 0, 0)": {"ζ = 0": [0, 0, 0, 72, 81, 108, 108, 128, 131, 159, 166, 170, 170, 195, 199, 199, 201, 219, 226, 239, 246, 246, 250, 257, 267, 271, 271, 272, 287, 297, 299, 304, 310, 310, 331, 332, 343, 343, 346, 360, 385, 386, 390, 420, 420, 420, 422, 434, 443, 447, 447, 459, 464, 464, 465, 467, 556, 563, 566, 577, 584, 584, 593, 642, 670, 703, 706, 708, 738, 742, 742, 768], "ζ = 1/2*": [64, 75, 105, 109, 117, 120, 122, 126, 151, 170, 175, 182, 184, 196, 200, 202, 205, 212, 212, 218, 236, 239, 248, 253, 260, 263, 264, 279, 281, 282, 291, 291, 326, 326, 330, 334, 341, 341, 347, 357, 375, 382, 392, 409, 410, 417, 422, 423, 434, 435, 441, 459, 465, 465, 467, 470, 560, 562, 564, 580, 589, 592, 604, 625, 689, 699, 701, 701, 738, 747, 748, 767], "ζ = 1": [107, 107, 107, 107, 140, 140, 140, 140, 167, 167, 185, 185, 201, 201, 212, 212, 214, 214, 219, 219, 228, 228, 231, 231, 255, 255, 257, 257, 287, 287, 292, 292, 315, 315, 319, 319, 355, 355, 362, 362, 373, 373, 385, 385, 404, 404, 421, 421, 422, 422, 441, 441, 468, 468, 469, 469, 564, 564, 568, 568, 599, 599, 615, 615, 696, 696, 698, 698, 751, 751, 755, 755]}, "(ζ, ζ, 0)": {"ζ = 0": [0, 0, 0, 72, 81, 108, 108, 128, 131, 159, 166, 170, 170, 195, 199, 199, 201, 219, 226, 239, 246, 246, 250, 257, 267, 271, 271, 272, 287, 297, 299, 304, 310, 310, 331, 332, 343, 343, 346, 360, 385, 386, 390, 420, 420, 420, 422, 434, 443, 447, 447, 459, 464, 464, 465, 467, 556, 563, 566, 577, 584, 584, 593, 642, 670, 703, 706, 708, 738, 742, 742, 768], "ζ = 1/4*": [36, 47, 73, 90, 102, 112, 125, 129, 142, 163, 167, 180, 181, 198, 198, 201, 203, 216, 219, 233, 236, 238, 250, 252, 261, 270, 274, 275, 280, 289, 293, 305, 306, 323, 332, 334, 337, 344, 348, 360, 376, 385, 396, 411, 412, 419, 423, 429, 438, 443, 449, 460, 460, 464, 467, 469, 560, 561, 564, 577, 582, 586, 601, 632, 683, 701, 703, 706, 738, 743, 746, 768], "ζ = 1/2": [61, 61, 83, 83, 121, 121, 147, 147, 166, 166, 177, 177, 193, 193, 203, 203, 210, 210, 222, 222, 225, 225, 251, 251, 260, 260, 271, 271, 283, 283, 298, 298, 313, 313, 324, 324, 348, 348, 359, 359, 377, 377, 400, 400, 409, 409, 426, 426, 439, 439, 454, 454, 459, 459, 470, 470, 561, 561, 570, 570, 580, 580, 619, 619, 696, 696, 704, 704, 741, 741, 758, 758]}, "(0, 0, ζ)": {"ζ = 0": [0, 0, 0, 72, 81, 108, 108, 128, 131, 159, 166, 170, 170, 195, 199, 199, 201, 219, 226, 226, 239, 246, 246, 250, 267, 267, 271, 271, 274, 297, 297, 299, 310, 310, 320, 332, 343, 343, 346, 385, 385, 390, 420, 420, 420, 422, 433, 434, 446, 447, 447, 459, 464, 464, 465, 467, 556, 566, 566, 577, 584, 584, 593, 594, 642, 703, 703, 706, 722, 742, 742, 768], "ζ = 1/2*": [106, 106, 115, 119, 131, 140, 140, 155, 165, 170, 170, 171, 182, 197, 211, 211, 212, 216, 229, 231, 235, 235, 257, 257, 257, 268, 268, 281, 288, 288, 290, 294, 294, 301, 306, 321, 321, 323, 327, 370, 370, 372, 379, 386, 406, 406, 413, 435, 439, 439, 448, 452, 471, 471, 473, 475, 563, 568, 568, 576, 582, 590, 593, 593, 657, 707, 712, 712, 723, 723, 741, 747], "ζ = 1": [107, 107, 107, 107, 140, 140, 140, 140, 167, 167, 185, 185, 201, 201, 212, 212, 214, 214, 219, 219, 228, 228, 231, 231, 255, 255, 257, 257, 287, 287, 292, 292, 315, 315, 319, 319, 355, 355, 362, 362, 373, 373, 385, 385, 404, 404, 421, 421, 422, 422, 441, 441, 468, 468, 469, 469, 564, 564, 568, 568, 599, 599, 615, 615, 696, 696, 698, 698, 751, 751, 755, 755]}}, "density_of_states": {"bin_width_cm-1": 40, "percent_of_modes": [0, 1, 4, 6, 8, 10, 9, 9, 6, 7, 8, 9, 0, 1, 8, 2, 1, 5, 5, 0]}, "mean_frequency_cm-1": 366, "mean_frequency_by_element_cm-1": {"Nb": 239, "O": 429}, "debye_temperature_of_the_mean_frequency_K": 702, "widest_gap_cm-1": 76, "branch_groups": [{"branches": 56, "range_cm-1": [0, 480], "kinetic_energy_percent": {"O": 59, "Nb": 41}}, {"branches": 16, "range_cm-1": [556, 768], "kinetic_energy_percent": {"O": 94}}], "zero_point_energy_meV_per_atom": 68.1, "vibrational_free_energy_meV_per_atom": {"50 K": 68, "100 K": 67, "200 K": 59, "298 K": 45, "600 K": -36, "1000 K": -199}, "vibrational_entropy_J_per_K_mol_atoms": {"50 K": 0.7, "100 K": 3.5, "200 K": 11.0, "298 K": 17.8, "600 K": 32.7, "1000 K": 44.9}, "isochoric_heat_capacity_J_per_K_mol_atoms": {"50 K": 1.9, "100 K": 6.9, "200 K": 14.9, "298 K": 19.0, "600 K": 23.1, "1000 K": 24.2}, "isochoric_specific_heat_at_298_K_J_per_g_K": 0.456, "mean_on_site_force_constant_N_per_m": {"Nb": 396, "O": 204}, "rms_displacement_along_one_axis_at_298_K_Å": {"Nb": 0.057, "O": 0.078}, "rms_displacement_along_one_axis_at_0_K_Å": {"Nb": 0.031, "O": 0.055}, "rms_displacement_by_axis_at_298_K_Å": {"Nb": {"c": 0.057, "perpendicular to c": 0.058}, "O": {"c": 0.074, "perpendicular to c": 0.08}}}, "measured": ["Measured on NbO2 (tetragonal, I41/a): Debye temperature 594.8 K (296 K, from elastic constants, Hill average of measured single-crystal constants).", "Measured on NbO2 (α, I41/a): heat capacity 57.48 J/(mol K), or 19.16 J/(K·mol of atoms) (298.15 K).", "Measured on NbO2 (α, I41/a): heat capacity 57.48 J/(mol K) (298.15 K).", "Measured on NbO2 (α, I41/a): standard entropy 55.67 J/(mol K), or 18.56 J/(K·mol of atoms) (298 K).", "Measured on NbO2 (α, I41/a): standard entropy 54.392 J/(mol K) (298 K)."], "structure": {"origin_choice": 2, "cell": {"a": 9.688, "c": 5.991}, "sites": [["Nb", "16f", 0.0115, 0.0078, 0.2767], ["O", "16f", 0.1027, 0.4012, 0.0078], ["O", "16f", 0.1094, 0.3851, 0.4868]], "relaxed_in": "r²SCAN", "starting_structure": "a calculated one from the Open Quantum Materials Database"}, "ground_state": {"method": "r²SCAN", "program": "dft", "energy_above_hull_meV_per_atom": 0, "magnetic_order": "none"}, "notes_on_the_results": {"notes": ["The optical frequencies at Γ are without the shift of the longitudinal modes, which takes none above the highest.", "The zone's boundary is listed only where a wave doubles the cell. The softest mode there has 83% of its kinetic energy on Nb and 17% on O, and moves the atoms mostly perpendicular to c. Nb moves furthest.", "The remaining notes are on the crystal's structure and ground state.", "At its size, the gap in r²SCAN is typically 20 to 40% too narrow, by our tests, and can be under half the real one."]}, "run_times": {"this_property": ["r²SCAN single point, 84 runs: from 13 s (24 atoms, 256 k-points) to 2.3 min (48 atoms, 128 k-points) on 16 vCPUs (AMD EPYC), summing to 2.0 h.", "r²SCAN DFPT permittivity and Born charges with their ground state (24 atoms, 160 k-points, further k-points of its own for the field's response): 49 s on 16 vCPUs (AMD EPYC).", "phonopy, phonon spectrum and thermal properties from given force constants (24 atoms): 10 s on 4 vCPUs (AMD EPYC).", "phonopy, phonon density of states from given force constants (24 atoms): 5 s on 4 vCPUs (AMD EPYC).", "phonopy, phonon dispersion from given force constants (24 atoms): 2 s on 4 vCPUs (AMD EPYC).", "Together these used 33 vCPU-hours."]}}